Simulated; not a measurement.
{"formula": "CaGaGe", "space_group": "P6_3/mmc", "property": "surface energy and work function", "of": {"face": "(0 0 0 1)", "terminations": ["Ca, with Ga at 1.71 Å beneath it as cut", "Ga, with Ge at 0.71 Å beneath it as cut"]}, "method": {"name": "r²SCAN on a slab", "program": "dft", "known_error": "In our r²SCAN tests, work functions were 0.2 eV too low on average and up to 0.7 (37 faces of 16 crystals), and five elements' mean surface energies within 21% of measurement; compounds' are untested."}, "notes": ["The surface stress is rough: in our test on one face of a metal, it went from 0.8 to 1.9 N/m with the mesh and the thickness.", "The cut breaks 19.8 Ca–Ga (2.96 Å) and 19.8 Ca–Ge (3.43 Å) bonds per nm², for the two new faces together.", "The slab's two sides differ, so its energy and stress are their means, and any pair of numbers is in the order of the terminations.", "The slab is bare and stoichiometric. A learned potential (PET-OMat) chose its cut and starting positions, from which r²SCAN relaxed it, with its middle held. A reconstruction may have been missed, and no other thickness was tried."], "caution": "The crystal's structure or ground state is in some doubt; see the notes after the results.", "values": {"mean_surface_energy_J_per_m2": 0.9, "work_function_eV": [2.83, 4.35], "mean_tensile_surface_stress_averaged_over_directions_N_per_m": 0.7, "outer_atoms_move_out_from_slab_middle_A": [{"Ca": -0.01}, {"Ga": -0.23}]}, "structure": {"cell": {"a": 4.186, "c": 17.503}, "sites": [["Ca", "2a", 0, 0, 0], ["Ca", "2b", 0, 0, 0.25], ["Ga", "4f", "1/3", "2/3", 0.152], ["Ge", "4f", "1/3", "2/3", 0.6113]], "relaxed_in": "r²SCAN", "starting_structure": "a measured one from the Crystallography Open Database", "slab": {"atoms": 12, "thickness_A": 17.5, "surface_cell": {"a": 4.19, "b": 4.19, "gamma": 120.0}}}, "ground_state": {"method": "r²SCAN", "program": "dft", "energy_above_hull_meV_per_atom": 0, "magnetic_order": "none"}, "notes_on_the_results": {"notes": ["Another cut of this face gives 0.96 J/m².", "The remaining notes are on the crystal's structure and ground state.", "Learned potentials relaxed some other structures of this formula and put them higher, and DFT didn't calculate them, so one may still be lower."]}, "run_times": {"this_property": ["The learned potential PET-OMat, first guess at the structure, which DFT may not use (12 atoms): 7 s on 4 vCPUs (AMD EPYC).", "The learned potential PET-OMat, screening and relaxations of candidate slabs, 3 runs (at most 112 atoms): from 31 s (1 face) to 5.2 min (14 faces) on 16 vCPUs (AMD EPYC), summing to 6.5 min.", "r²SCAN relaxation in a fixed cell, 5 runs (cell with vacuum): from 15 s (12 atoms, 81 k-points, 5 steps) to 1.9 min (48 atoms, 18 k-points, 6 steps) on 16 vCPUs (AMD EPYC), summing to 5.0 min.", "r²SCAN single point, 7 runs: from 39 s (24 atoms, 416 k-points) to 1.9 min (36 atoms, 52 k-points, cell with vacuum) on 16 vCPUs (AMD EPYC), summing to 7.3 min.", "r²SCAN single point, 2 runs (12 atoms): 28 s (676 k-points) and 40 s (169 k-points, cell with vacuum) on 4 vCPUs (AMD EPYC).", "r²SCAN single point with band energies (24 atoms, 104 k-points, bands at 26 k-points, cell with vacuum): 59 s on 16 vCPUs (AMD EPYC).", "Together these used 5.4 vCPU-hours.", "These runs were for 5 cuts of its faces together."]}}